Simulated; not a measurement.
{"formula": "Zn2Te3O7(TeO3)", "space_group": "Pnma", "property": "Bader charges", "method": {"name": "r²SCAN, with Bader's analysis of the density", "program": "our DFT code", "known_error": "In our tests on over 100 crystals, our DFT code's and VASP's mean charges of an element differed by 0.01 e in the median, and by about 0.3 e at most, in perchlorates, where our DFT code's match a calculation with all the electrons."}, "notes": ["Sites are numbered by element in the order of the structure's list, and are given only where an element's atoms differ by 0.05 e or more.", "A Bader charge is not an oxidation state: in a salt it's usually smaller, and in an alloy it also counts how the atoms share the space.", "Our own script averages the atoms' charges, and gives any maximum of the density on a bond between two like atoms of a non-metal or metalloid to those atoms.", "The values leave out spin–orbit coupling.", "The remaining notes are on the crystal's structure and ground state.", "The gap in r²SCAN is typically 20 to 30% too narrow, by our tests."], "values": {"mean_charges_e": {"Zn": 1.41, "Te": 2.4, "O": -1.24}, "charges_of_unlike_sites_e": {"Te1": 2.48, "Te2": 2.33, "Te3": 2.4}, "mean_basin_volumes_Å3": {"Zn": 8.9, "Te": 18.4, "O": 14.4}}, "structure": {"cell": {"a": 9.077, "b": 12.122, "c": 8.551}, "sites": [["Zn", "8d", 0.0128, 0.1229, 0.0221], ["Te", "4c", 0.1083, 0.25, 0.703], ["Te", "4c", 0.3299, 0.25, 0.1773], ["Te", "8d", 0.1477, 0.5143, 0.3372], ["O", "4c", 0.1217, 0.25, 0.1633], ["O", "4c", 0.4742, 0.25, 0.6281], ["O", "8d", 0.0074, 0.628, 0.3979], ["O", "8d", 0.1173, 0.5127, 0.1194], ["O", "8d", 0.1533, 0.63, 0.8166], ["O", "8d", 0.1944, 0.1141, 0.8536]], "relaxed_in": "r²SCAN", "starting_structure": "a calculated one from the Materials Project"}, "ground_state": {"method": "r²SCAN", "program": "our DFT code", "energy_above_hull_meV_per_atom": 17, "magnetic_order": "none"}, "run_times": {"this_property": ["Our DFT code, r²SCAN single point with Bader charges (64 atoms, 54 k-points): 91 s on 16 vCPUs (Intel Xeon)."]}}